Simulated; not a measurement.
{"series": "Core levels after adsorption of the compounds MMe3 on β-Si₃N₄(10-10) with 4.5 NH₂ and 4.5 NH per nm²", "what_changes": "the central atom M", "about": "These values are gathered from the members' own records, and the series may have further members that aren't given here. A pair of members is compared in the methods that have both. The methods disagree on it if two put it in opposite orders, each by more than any stated margin, and it's otherwise too close to tell if one is within that margin. Signs are counted likewise. A percentage is null where the mean size is within the margin. Agreement between methods doesn't show that they're right.", "quantities": [{"quantity": "shift of the named atom's line from the free molecule's, in eV", "methods_and_checks": ["Plane-wave PAW DFT in VASP 6.6.1, as the difference of total energies with and without a core hole, corrected on a surface for the hole's periodic images. Each functional takes the same structure, which r²SCAN+rVV10 in our DFT code relaxed, mostly from a learned potential's proposal. Each element's binding energies are tied to one measured line, so the functionals' agreement on their size shows little, and it's their changes between members that test them. The runs have a frozen core, and on our test molecules r²SCAN's 2p shifts of Al, Si, P and S were on average 6 to 7% larger than all-electron PySCF's, by up to 0.6 eV, and some metals' were off by as large a share or more. A small shift whose initial- and final-state parts nearly cancel can be off by a larger one. A member with unlike atoms of an element gives the sort that its note names. Unless the quantity names an element, that atom can be of another element from one member to the next, as the one that binds comes first. Outside metals each face has its own zero, its vacuum level, so a change of binding energy between faces includes that of their potentials, and spectra wouldn't show it as it stands. Members can differ in their site and coverage, and their own records have the known errors."], "members": [{"member": "AlMe3", "note": "2p3/2 of Al in AlMe3, bonded to 3 C, and to N of the surface; counted from free AlMe3's Al bonded to 3 C; its sort is unchecked against measurements", "r²SCAN": -2.81, "HSE06": -2.85, "PBEsol": -2.87}, {"member": "GaMe3", "note": "2p3/2 of Ga in GaMe3, bonded to 3 C, and to N of the surface; counted from free GaMe3's Ga bonded to 3 C; its sort is unchecked against measurements", "r²SCAN": -2.74, "HSE06": -2.75, "PBEsol": -2.77}, {"member": "InMe3", "note": "3d5/2 of In in InMe3, bonded to 3 C, and to N of the surface; counted from free InMe3's In bonded to 3 C; its sort is unchecked against measurements", "r²SCAN": -2.48, "HSE06": -2.49, "PBEsol": -2.51}], "agreement": {"margin": 0.1, "all methods": {"on_each_member's_sign": {"agree": 3, "disagree": 0}, "on_each_pair's_order": {"agree": 2, "disagree": 0, "too_close_to_tell": 1}}, "HSE06 against r²SCAN": {"on_each_member's_sign": {"agree": 3, "disagree": 0}, "on_each_pair's_order": {"agree": 2, "disagree": 0, "too_close_to_tell": 1}, "mean_difference": -0.02, "mean_absolute_difference_as_percent_of_the_mean_size": 0.7, "mean_absolute_difference_in_changes_between_members_as_percent_of_their_mean_size": 9.1}, "PBEsol against r²SCAN": {"on_each_member's_sign": {"agree": 3, "disagree": 0}, "on_each_pair's_order": {"agree": 2, "disagree": 0, "too_close_to_tell": 1}, "mean_difference": -0.04, "mean_absolute_difference_as_percent_of_the_mean_size": 1.5, "mean_absolute_difference_in_changes_between_members_as_percent_of_their_mean_size": 9.1}}}, {"quantity": "C 1s binding energy from the clean face's vacuum level, in eV", "methods_and_checks": ["Plane-wave PAW DFT in VASP 6.6.1, as the difference of total energies with and without a core hole, corrected on a surface for the hole's periodic images. Each functional takes the same structure, which r²SCAN+rVV10 in our DFT code relaxed, mostly from a learned potential's proposal. Each element's binding energies are tied to one measured line, so the functionals' agreement on their size shows little, and it's their changes between members that test them. The runs have a frozen core, and on our test molecules r²SCAN's 2p shifts of Al, Si, P and S were on average 6 to 7% larger than all-electron PySCF's, by up to 0.6 eV, and some metals' were off by as large a share or more. A small shift whose initial- and final-state parts nearly cancel can be off by a larger one. A member with unlike atoms of an element gives the sort that its note names. Unless the quantity names an element, that atom can be of another element from one member to the next, as the one that binds comes first. Outside metals each face has its own zero, its vacuum level, so a change of binding energy between faces includes that of their potentials, and spectra wouldn't show it as it stands. Members can differ in their site and coverage, and their own records have the known errors."], "members": [{"member": "AlMe3", "note": "1s of C in AlMe3, bonded to 3 H and Al; the mean of 1 at 287.30 and 2 at 287.43 in r²SCAN; its sort is unchecked against measurements", "r²SCAN": 287.39, "HSE06": 287.41, "PBEsol": 287.47}, {"member": "GaMe3", "note": "1s of C in GaMe3, bonded to 3 H and Ga; the mean of 1 at 287.56 and 2 at 287.65 in r²SCAN; its sort is unchecked against measurements", "r²SCAN": 287.62, "HSE06": 287.62, "PBEsol": 287.69}, {"member": "InMe3", "note": "1s of C in InMe3, bonded to 3 H and In; the mean of 1 at 287.53 and 2 at 287.65 in r²SCAN; its sort is unchecked against measurements", "r²SCAN": 287.61, "HSE06": 287.63, "PBEsol": 287.7}], "agreement": {"margin": 0.1, "all methods": {"on_each_member's_sign": {"agree": 3, "disagree": 0}, "on_each_pair's_order": {"agree": 2, "disagree": 0, "too_close_to_tell": 1}}, "HSE06 against r²SCAN": {"on_each_member's_sign": {"agree": 3, "disagree": 0}, "on_each_pair's_order": {"agree": 2, "disagree": 0, "too_close_to_tell": 1}, "mean_difference": 0.0133, "mean_absolute_difference_as_percent_of_the_mean_size": 0.0, "mean_absolute_difference_in_changes_between_members_as_percent_of_their_mean_size": 8.7}, "PBEsol against r²SCAN": {"on_each_member's_sign": {"agree": 3, "disagree": 0}, "on_each_pair's_order": {"agree": 2, "disagree": 0, "too_close_to_tell": 1}, "mean_difference": 0.08, "mean_absolute_difference_as_percent_of_the_mean_size": 0.0, "mean_absolute_difference_in_changes_between_members_as_percent_of_their_mean_size": 8.7}}}, {"quantity": "shift from the substrate's own line, of a surface atom that the species has changed, in eV", "methods_and_checks": ["Plane-wave PAW DFT in VASP 6.6.1, as the difference of total energies with and without a core hole, corrected on a surface for the hole's periodic images. Each functional takes the same structure, which r²SCAN+rVV10 in our DFT code relaxed, mostly from a learned potential's proposal. Each element's binding energies are tied to one measured line, so the functionals' agreement on their size shows little, and it's their changes between members that test them. The runs have a frozen core, and on our test molecules r²SCAN's 2p shifts of Al, Si, P and S were on average 6 to 7% larger than all-electron PySCF's, by up to 0.6 eV, and some metals' were off by as large a share or more. A small shift whose initial- and final-state parts nearly cancel can be off by a larger one. A member with unlike atoms of an element gives the sort that its note names. Unless the quantity names an element, that atom can be of another element from one member to the next, as the one that binds comes first. Outside metals each face has its own zero, its vacuum level, so a change of binding energy between faces includes that of their potentials, and spectra wouldn't show it as it stands. Members can differ in their site and coverage, and their own records have the known errors."], "members": [{"member": "AlMe3", "note": "1s of surface N bonded to 2 H and Si, and to Al of the species; its sort is unchecked against measurements", "r²SCAN": 1.44, "HSE06": 1.43, "PBEsol": 1.3}, {"member": "GaMe3", "note": "1s of surface N bonded to 2 H and Si, and to Ga of the species; its sort is unchecked against measurements", "r²SCAN": 1.22, "HSE06": 1.22, "PBEsol": 1.1}, {"member": "InMe3", "note": "1s of surface N bonded to 2 H and Si, and to In of the species; its sort is unchecked against measurements", "r²SCAN": 1.08, "HSE06": 1.05, "PBEsol": 0.96}], "agreement": {"margin": 0.1, "all methods": {"on_each_member's_sign": {"agree": 3, "disagree": 0}, "on_each_pair's_order": {"agree": 3, "disagree": 0}}, "HSE06 against r²SCAN": {"on_each_member's_sign": {"agree": 3, "disagree": 0}, "on_each_pair's_order": {"agree": 3, "disagree": 0}, "mean_difference": -0.0133, "mean_absolute_difference_as_percent_of_the_mean_size": 1.1, "mean_absolute_difference_in_changes_between_members_as_percent_of_their_mean_size": 8.3}, "PBEsol against r²SCAN": {"on_each_member's_sign": {"agree": 3, "disagree": 0}, "on_each_pair's_order": {"agree": 3, "disagree": 0}, "mean_difference": -0.127, "mean_absolute_difference_as_percent_of_the_mean_size": 10.2, "mean_absolute_difference_in_changes_between_members_as_percent_of_their_mean_size": 5.6}}}]}